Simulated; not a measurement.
{"formula": "La2Ni4CuSb3", "space_group": "P-4m2", "property": "optical response and colour of a metal", "method": {"name": "r²SCAN", "program": "dft", "known_error": "In our tests on 21 metals, its reflectance near 633 nm missed the measured one by 4 percentage points in the median, but by 19 to 28 in copper, TiN and AuAl₂, and in an earlier test by 38 in VN."}, "notes": ["The spectrum is that of independent particles, without local fields or spin–orbit coupling. The free electrons' damping isn't calculated, but taken as 0.1 eV. The transitions between bands are smeared by 0.1 eV, and their lifetimes, which would smooth peaks and dips, are left out.", "A reflectance is a flat surface's at normal incidence, and the colour is that of its mirror reflection in daylight. They and ε are means over polarisations. The film is free-standing and has that mean ε, and the sunlight is AM1.5G. The sphere is far smaller than the wavelength, and a value for a range is a mean over photon energy. The dip is the lowest clear local minimum from 390 to 750 nm, and its place is only rough.", "r²SCAN misplaces the f levels of La, so the transitions from or to them are unreliable.", "The lowest plasmon is taken as the first energy at which ε₁ rises through zero with an ε₂ under 2, or under 5 if that zero is sharp. The strongest peak of energy loss can lie far higher. Over 8 eV ε₁ often grazes zero, so the plasmon can be many eV wide, and another zero could have counted. Its energy hasn't been tested against measurement."], "structure": {"cell": {"a": 4.381, "c": 9.965}, "sites": [["La", "2g", 0, 0.5, 0.2482], ["Ni", "1a", 0, 0, 0], ["Ni", "1b", 0.5, 0.5, 0], ["Ni", "2g", 0, 0.5, 0.6169], ["Cu", "1c", 0.5, 0.5, 0.5], ["Sb", "1d", 0, 0, 0.5], ["Sb", "2g", 0, 0.5, 0.8694]], "relaxed_in": "r²SCAN", "starting_structure": "a calculated one from the Alexandria database"}, "values": {"unscreened_plasma_energy_of_free_electrons_eV": 3.17, "least_unscreened_plasma_energy_over_polarisations_eV": 1.88, "polarisation_of_plasmon_and_onset": "across c", "lowest_plasmon_eV": 13.85, "interband_onset_eV": null, "reflectance_percent": {"450 nm": 40, "550 nm": 44, "633 nm": 46, "650 nm": 47}, "permittivity_at_633_nm": {"ε1": 1.6, "ε2": 14}, "dip_in_reflectance": {"wavelength_nm": 400, "reflectance_percent": 35}, "interband_ε2": {"0.5 eV": 74, "0.75 eV": 33, "1 eV": 25, "1.25 eV": 20, "1.5 eV": 17, "2 eV": 14, "3 eV": 8.6, "5 eV": 8.5}, "colour_CIELAB": {"L*": 73, "a*": -2, "b*": 5, "C*": 5}, "sunlight_absorbed_by_an_opaque_piece_percent": 49, "daylight_through_a_10_nm_film_percent": 32, "width_of_hyperbolic_range_eV": 0.0, "absorption_of_a_small_sphere_in_water_um2_per_um3": {"400 to 700 nm": 19, "700 to 1350 nm": 7.2}, "mean_interband_ε2_from_800_to_2500_nm": 30}, "ground_state": {"method": "r²SCAN", "program": "dft", "energy_above_hull_meV_per_atom": 17, "magnetic_order": "none"}, "notes_on_the_results": {"notes": ["The free electrons' plasma energy is 3.17 eV (3.6 across c and 1.9 along c). The plasmon is given for light polarised across c, where the crystal conducts best. That polarisation's ε₁ first rises through zero at 1.17 eV, but with an ε₂ of 20 that is too damped to count as a plasmon. The lowest zero that is sharp, or has little loss, is the plasmon at 13.85 eV.", "Up to 8 eV, the mean ε₂ of the transitions between bands has a local peak of 11 at 3.9 eV. For light polarised across c, the ε₂ of the transitions between bands is already over 1 at 0.3 eV, the lowest energy that is looked at, so no onset is given. A clear window, in which it stays under 1 just above the plasmon, is looked for only where the plasmon lies under 5 eV.", "At 633 nm, by axis, ε is 2.5 + 16i across c and −0.23 + 12i along c. Depending on the polarisation, it reflects 47% across c and 45% along c, a contrast of 2 points.", "The absorption of a small sphere of it in water has no strong, clear peak between 0.5 and 5 eV, but rises to 47 μm² per μm³ by 5 eV. The sphere's plasmon needs ε₁ near −3.5 and a small ε₂.", "From 1.17 eV to 2.00 eV, ε₁ is negative for one polarisation and positive for another, and that is the widest of several such stretches. But to count as hyperbolic it has to be larger in size than ε₂ in both, and no such range is 0.05 eV wide. Within that stretch it comes nearest at 1.68 eV, where ε is 3.3 + 17i across c and −2.7 + 13i along c."]}, "run_times": {"this_property": ["r²SCAN single point with independent-particle optics (10 atoms, 294 k-points, 147-point k-mesh for the optics, 181 bands, k·p interpolation between the k-points): 2.5 min on 4 vCPUs (Intel Xeon)."]}}